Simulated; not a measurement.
{"formula": "Sn3As2S6", "space_group": "P-3", "property": "band gap under pressure", "method": {"name": "r²SCAN+rVV10, from cells of slightly less and more volume with the shape and atoms relaxed, at 0 K", "program": "dft", "known_error": "In our tests of r²SCAN on nine mostly stiff crystals without moments, the gap's dE/d ln V was on average 1.0 eV from the measured one and its dE/dP 7 meV per GPa, though a soft crystal's error per GPa can be many times that."}, "notes": ["The slopes leave out spin–orbit coupling, which can change them."], "caution": "Some of these results are doubtful; see the notes after them.", "structure": {"cell": {"a": 6.926, "c": 6.605}, "sites": [["Sn", "1a", 0, 0, 0], ["Sn", "2d", "1/3", "2/3", 0.4071], ["As", "2d", "1/3", "2/3", 0.9042], ["S", "6g", 0.0921, 0.3578, 0.7272]], "relaxed_in": "r²SCAN+rVV10", "starting_structure": "a calculated one from the Alexandria database"}, "values": {"gap_slope_with_pressure_meV_per_GPa": -79.4, "gap_slope_with_log_volume_eV": 2.93, "least_direct_gap_slope_with_log_volume_eV": 0.31, "hydrostatic_bulk_modulus_GPa": 36.9}, "ground_state": {"method": "r²SCAN+rVV10", "program": "dft", "energy_above_hull_meV_per_atom": 156, "band_gap_eV": 0.48, "band_gap_with_spin_orbit_eV": 0.45, "magnetic_order": "none"}, "notes_on_the_results": {"notes": ["With 2% less and more volume (steps of 0.02 in ln V), and the shape and atoms relaxed, the pressure changes by +0.77 and −0.70 GPa, which is a bulk modulus of 36.9 GPa. Each 1% of volume changes a by 0.36% and c by 0.29%.", "The r²SCAN+rVV10 gap changes by −57 meV when squeezed and by +60 meV when stretched, so dE/d ln V is 2.93 eV and dE/dP is −79.4 meV per GPa.", "The least direct gap changes by −3 meV when squeezed and by +9 meV when stretched, so its dE/d ln V is 0.31 eV and its dE/dP is −8.5 meV per GPa. The two sides differ, so that slope is rough.", "A slope of under 1 eV in the volume is within the method's error, so even its sign is unsure.", "The remaining notes are on the crystal's structure and ground state.", "In r²SCAN+rVV10, a gap as narrow as this crystal's is often half the real one, or less."]}, "run_times": {"this_property": ["r²SCAN+rVV10 relaxation in a fixed cell, 5 runs (11 atoms, 150 k-points): from 6 s (1 step) to 15 s (6 steps) on 16 vCPUs (AMD EPYC), summing to 53 s.", "r²SCAN+rVV10 single point with band energies, 3 runs (11 atoms, 96 k-points, bands at 39 k-points): 6 to 8 s each on 16 vCPUs (AMD EPYC), summing to 21 s.", "Together these used 20 vCPU-minutes."]}}